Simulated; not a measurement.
{"formula": "ScCoSi3", "space_group": "I4mm", "property": "Bader charges", "method": {"name": "r²SCAN, with Bader's analysis of the density", "program": "our DFT code", "known_error": "In our tests on over 100 crystals, our DFT code's and VASP's mean charges of an element differed by 0.01 e in the median, and by about 0.3 e at most, in perchlorates, where our DFT code's match a calculation with all the electrons."}, "notes": ["Sites are numbered by element in the order of the structure's list, and are given only where an element's atoms differ by 0.05 e or more.", "A Bader charge is not an oxidation state: in a salt it's usually smaller, and in an alloy it also counts how the atoms share the space.", "Our own script averages the atoms' charges, and gives any maximum of the density on a bond between two like atoms of a non-metal or metalloid to those atoms.", "Electrons between the atoms, as in an electride, count as an atom's unless the density has a maximum there.", "The remaining notes are on the crystal's structure and ground state.", "r²SCAN puts the magnetic metals Cr, Fe and Co too low in energy beside many of their compounds, so one that has been made can seem unstable, most of all where that element is among its competing phases."], "caution": "The crystal's structure or ground state is in some doubt; see the notes after the results.", "values": {"mean_charges_e": {"Sc": 1.61, "Co": -1.46, "Si": -0.05}, "charges_of_unlike_sites_e": {"Si1": -0.58, "Si2": 0.21}, "mean_basin_volumes_Å3": {"Sc": 11.1, "Co": 16.0, "Si": 15.1}}, "structure": {"cell": {"a": 3.92, "c": 9.428}, "sites": [["Sc", "2a", 0, 0, 0], ["Co", "2a", 0, 0, 0.343], ["Si", "2a", 0, 0, 0.57], ["Si", "4b", 0, 0.5, 0.2386]], "relaxed_in": "r²SCAN", "starting_structure": "a calculated one from the Alexandria database"}, "ground_state": {"method": "r²SCAN", "program": "our DFT code", "energy_above_hull_meV_per_atom": 85, "magnetic_order": "none"}, "notes_on_the_results": {"notes": ["The remaining notes are on the crystal's structure and ground state.", "Another structure of this formula, one built by analogy with a form of ScNiSi₃, in space group Cmmm, lies 66 meV per atom below the crystal."]}, "run_times": {"this_property": ["Our DFT code, r²SCAN single point with Bader charges (5 atoms, 1,200 k-points): 23 s on 4 vCPUs (Intel Xeon)."]}}